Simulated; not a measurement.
{"formula": "PbMo2O5(SeO3)2", "space_group": "P-1", "property": "large polarons", "method": {"name": "r²SCAN+rVV10, by Fröhlich's model and Feynman's solution of it, from the band masses, the Born charges and the vibrations at Γ, with the response to a field in r²SCAN", "program": "dft", "known_error": "In our tests on six simple semiconductors and halides, the electrons' coupling lay within 20% of the value that follows from measurements in five (listed by Devreese, arXiv:cond-mat/0004497) and was half of it in CuCl (whose measured phonon we took from memory), and holes, edges of d or f bands and compounds of Pb, Bi or Po weren't tested."}, "notes": ["Spin–orbit coupling is left out. Where an edge is made of the levels of Pb or Se, other than s levels, it can change that carrier's mass severalfold, and the other values change with the mass.", "Masses are in electron masses, at the polar phonons' energy from each band edge, and α is the Fröhlich coupling. The model leaves out short-range forces, which can trap a carrier whatever its α.", "Here k is in the reciprocal vectors of the cell that is given.", "The remaining notes are on the crystal's structure and ground state.", "The gap in r²SCAN+rVV10 is typically 20 to 30% too narrow, by our tests."], "structure": {"cell": {"a": 7.771, "b": 8.207, "c": 8.835, "alpha": 83.03, "beta": 64.94, "gamma": 66.02}, "sites": [["Pb", "2i", 0.0826, 0.2223, 0.4711], ["Mo", "2i", 0.2259, 0.9652, 0.0466], ["Mo", "2i", 0.2331, 0.3721, 0.8038], ["Se", "2i", 0.2545, 0.5534, 0.1451], ["Se", "2i", 0.2686, 0.767, 0.6843], ["O", "2i", 0.0966, 0.5218, 0.0675], ["O", "2i", 0.105, 0.9036, 0.8692], ["O", "2i", 0.1181, 0.7823, 0.1911], ["O", "2i", 0.1393, 0.6276, 0.7197], ["O", "2i", 0.167, 0.4921, 0.3409], ["O", "2i", 0.1862, 0.889, 0.5458], ["O", "2i", 0.2347, 0.1685, 0.9246], ["O", "2i", 0.2704, 0.0201, 0.2031], ["O", "2i", 0.2879, 0.2798, 0.6161], ["O", "2i", 0.4522, 0.7993, 0.9225], ["O", "2i", 0.4551, 0.3883, 0.7818]], "relaxed_in": "r²SCAN+rVV10", "starting_structure": "a measured one from the Crystallography Open Database"}, "values": {"electron_frohlich_coupling": 7.24, "electron_polaron_binding_meV": null, "electron_polaron_mass_m_e": null, "hole_frohlich_coupling": 5.97, "hole_polaron_binding_meV": null, "hole_polaron_mass_m_e": null, "mean_longitudinal_polar_phonon_meV": 46}, "ground_state": {"method": "r²SCAN+rVV10", "program": "dft", "energy_above_hull_meV_per_atom": 3, "magnetic_order": "none"}, "notes_on_the_results": {"notes": ["ε∞ is 4.32 and ε₀ is 17.9, and 1/ε∞ − 1/ε₀, as a mean over directions, is 0.167. The longitudinal polar modes that screen most lie between 12 and 118 meV. One mean stands for them only roughly.", "Electrons, at the zone-boundary point k = (0, 0.5, 0): the conductivity mass is 4.8, and α uses ⟨√m⟩² = 5.3. Summed over the polar modes, α is 7.24, and with a mean phonon of 45 meV the length √(ħ/2mω) is 4.0 Å. The polaron is bound by 379 meV, and its mass is 150. With the band's anisotropy, the coupling adds to the polaron's mass, to first order, as α = 9.48 would in a round band. By direction and band, the masses run from about 1.9 to 26 or more, so one mass stands for them only roughly. The polaron's binding and mass count as no value, since so strongly coupled a carrier may well trap itself and hop, which a large polaron's model doesn't describe. Many carriers would lie further from the edge than the band was followed, so the conductivity mass and the polaron's mass are rough.", "Holes, at the zone-boundary point k = (0.5, 0, 0.5): the conductivity mass is 3.0, and α uses ⟨√m⟩² = 3.5. Summed over the polar modes, α is 5.97, and with a mean phonon of 46 meV the length √(ħ/2mω) is 4.9 Å. The polaron is bound by 304 meV, and its mass is 28. With the band's anisotropy, the coupling adds to the polaron's mass, to first order, as α = 7.10 would in a round band. By direction and band, the masses run from about 1.9 to 15 or more, so one mass stands for them only roughly. The polaron's binding and mass count as no value, since so strongly coupled a carrier may well trap itself and hop, which a large polaron's model doesn't describe.", "Each band within 0.12 eV of an edge is calculated out to 0.4 Å⁻¹ from it, and interpolated smoothly between the calculated directions. The conductivity mass is from the carriers' mean squared speed in those bands, by Boltzmann's weights. Their kT is set to two fifths of the phonons' energy, so that a parabolic band's current would be carried at that energy.", "For the coupling and the range of masses, a band is taken as a parabola in each direction, which understates α and the polaron's mass where it flattens further out. Where it doesn't reach the phonons' energy, the parabola is fitted where it comes nearest to that, and is rough. In the coupling, a split-off band counts by its Boltzmann factor at 300 K, or is left out if it's over 0.04 eV away and flat in some direction. A polaron's mass is the conductivity mass times the factor that Feynman's whole solution gives for the ellipsoid that best fits its band."]}, "run_times": {"this_property": ["r²SCAN+rVV10 finite-difference Γ-point phonons with their ground state (32 atoms, 36 k-points): 33 min on 16 vCPUs (Intel Xeon).", "r²SCAN DFPT permittivity and Born charges with their ground state (32 atoms, 36 k-points, further k-points of its own for the field's response): 67 s on 16 vCPUs (Intel Xeon).", "r²SCAN+rVV10 single point with band energies, 4 runs (32 atoms, 3×3×3 k-mesh): from 11 s (bands at 15 k-points) to 94 s (bands at 189 k-points) on 16 vCPUs (Intel Xeon), summing to 2.7 min.", "Together these used 9.8 vCPU-hours."]}}